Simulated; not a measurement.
{"formula": "ZnSiO3", "space_group": "C2/c", "property": "large polarons", "method": {"name": "r²SCAN, by Fröhlich's model and Feynman's solution of it, from the band masses, the Born charges and the vibrations at Γ", "program": "dft", "known_error": "In our tests on six simple semiconductors and halides, the electrons' coupling lay within 20% of the value that follows from measurements in five (listed by Devreese, arXiv:cond-mat/0004497) and was half of it in CuCl (whose measured phonon we took from memory), and holes, edges of d or f bands and compounds of Pb, Bi or Po weren't tested."}, "notes": ["Masses are in electron masses, at the polar phonons' energy from each band edge, and α is the Fröhlich coupling. The model leaves out short-range forces, which can trap a carrier whatever its α.", "Here k is in the reciprocal vectors of the cell that is given.", "The remaining notes are on the crystal's structure and ground state.", "The measured crystal that matches it was made under high pressure, and may be only metastable at normal pressure.", "The gap in r²SCAN is typically 20 to 30% too narrow, by our tests."], "values": {"electron_frohlich_coupling": 2.04, "electron_polaron_binding_meV": 137, "electron_polaron_mass_m_e": 0.63, "hole_frohlich_coupling": 5.38, "hole_polaron_binding_meV": 386, "hole_polaron_mass_m_e": null, "mean_longitudinal_polar_phonon_meV": 66}, "structure": {"cell": {"a": 9.8, "b": 9.205, "c": 5.294, "beta": 111.73}, "sites": [["Zn", "4e", 0, 0.109, 0.25], ["Zn", "4e", 0, 0.7661, 0.25], ["Si", "8f", 0.1976, 0.4154, 0.2334], ["O", "8f", 0.1207, 0.2606, 0.1253], ["O", "8f", 0.1231, 0.0865, 0.644], ["O", "8f", 0.1448, 0.4735, 0.4737]], "relaxed_in": "r²SCAN", "starting_structure": "a measured one from the Crystallography Open Database"}, "ground_state": {"method": "r²SCAN", "program": "dft", "energy_above_hull_meV_per_atom": 28, "magnetic_order": "none"}, "notes_on_the_results": {"notes": ["ε∞ is 3.05 and ε₀ is 8.22, and 1/ε∞ − 1/ε₀, as a mean over directions, is 0.204. The longitudinal polar modes that screen most lie between 28 and 139 meV. One mean stands for them only roughly.", "Electrons, at Γ: the conductivity mass is 0.43, and α uses ⟨√m⟩² = 0.43. Summed over the polar modes, α is 2.04, and with a mean phonon of 66 meV the length √(ħ/2mω) is 11.7 Å. The polaron is bound by 137 meV, and its mass is 0.63.", "Holes, at the zone-boundary point k = (0, 1, 0): the conductivity mass is 2.8, and α uses ⟨√m⟩² = 3.1. Summed over the polar modes, α is 5.38, and with a mean phonon of 66 meV the length √(ħ/2mω) is 4.3 Å. The polaron is bound by 386 meV, and its mass is 18. With the band's anisotropy, the coupling is taken to add to the polaron's mass as α = 5.91 would in a round band. By direction and band, the masses run from about 2.0 to 6.1 or more, so one mass stands for them only roughly. The polaron's mass counts as no value, since at so strong a coupling it rises steeply with any error in α, and the carrier may trap itself. Another valley, 0.07 eV further from the gap, is left out."]}, "run_times": {"this_property": ["r²SCAN DFPT Γ-point phonons, permittivity and Born charges with their ground state (20 atoms, 45 k-points, 96-point k-mesh for the field's response in a reduced basis): 3.5 min on 16 vCPUs (AMD EPYC).", "r²SCAN single point with band energies, 2 runs (20 atoms, 45 k-points, bands at 105 k-points): 6 to 7 s each on 16 vCPUs (AMD EPYC).", "r²SCAN single point with band energies, 3 runs (20 atoms, 45 k-points, bands at 17 k-points): 12 to 14 s each on 4 vCPUs (Intel Xeon), summing to 39 s.", "Together these used 63 vCPU-minutes."]}}